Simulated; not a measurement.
{"formula": "YTa3O9", "space_group": "Pnma", "property": "spin–orbit splittings at the band edges", "method": {"name": "r²SCAN with spin–orbit coupling", "program": "dft", "known_error": "In our tests on 11 semiconductors with no atom heavier than tellurium, r²SCAN's split-off energies were typically 5% under the measured ones (in Carrier and Wei, arXiv:cond-mat/0403409), while its gaps are usually too narrow, and its spin splittings have had only one test against measurement (Sakano et al., arXiv:1205.3005)."}, "notes": ["The bands, and so the gap, were made self-consistent with spin–orbit coupling, with no atom moved.", "The crystal has an inversion, which with time reversal keeps every level twofold, so no band's spins are split.", "The remaining notes are on the crystal's structure and ground state.", "In a wide-gap oxide of Ti, V, Nb, Ta, Mo or W, the gap in r²SCAN is typically 0 to 15% below the measured edge of absorption, by our tests."], "caution": "The crystal's structure or ground state is in some doubt; see the notes after the results.", "structure": {"cell": {"a": 6.412, "b": 7.572, "c": 12.471}, "sites": [["Y", "4c", 0.0576, 0.25, 0.4671], ["Ta", "4a", 0, 0, 0], ["Ta", "8d", 0.1999, 0.0025, 0.7125], ["O", "4c", 0.1567, 0.25, 0.6678], ["O", "4c", 0.3009, 0.25, 0.1923], ["O", "4c", 0.4267, 0.25, 0.4719], ["O", "8d", 0.0115, 0.0465, 0.8427], ["O", "8d", 0.1088, 0.0375, 0.3316], ["O", "8d", 0.2043, 0.5311, 0.536]], "relaxed_in": "r²SCAN", "starting_structure": "a calculated one from the Alexandria database"}, "values": {"r²SCAN_gap_without_the_coupling_eV": 3.27, "r²SCAN_gap_with_the_coupling_eV": 3.23, "valence_top_at": "Γ", "conduction_bottom_at": "Γ", "valence_spin_splitting_meV": 0, "valence_spin_splitting_coefficient_α_eV_Å": 0, "conduction_spin_splitting_meV": 0, "conduction_spin_splitting_coefficient_α_eV_Å": 0}, "ground_state": {"method": "r²SCAN", "program": "dft", "energy_above_hull_meV_per_atom": 13, "magnetic_order": "none"}, "notes_on_the_results": {"notes": ["Without the coupling, neither edge is a threefold level that lies clear of the other bands, so no split-off energy is given.", "The remaining notes are on the crystal's structure and ground state.", "Another structure of this formula, one from the Materials Project in space group P2_1/m, lies 12 meV per atom below the crystal."]}, "run_times": {"this_property": ["r²SCAN+SOC single point with band energies (52 atoms, 18 k-points, with a search for the band edges over many further k-points): 59 s on 16 vCPUs (AMD EPYC)."]}}